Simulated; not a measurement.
{"formula": "GaAl3N4", "space_group": "Cm", "property": "point defect", "of": {"defect": "interstitial N"}, "method": {"name": "r²SCAN supercell at one k-point, searched from several starting structures in PBEsol, relaxed in VASP, given its energies by single points in our DFT code, corrected for its size, and set against HSE06's band edges", "program": "VASP 6.6.1 for the supercells' structures, with our DFT code for their energies, our DFT code for the band edges and the permittivity, and pydefect 0.10.1 for the correction", "known_error": "This sort of defect wasn't checked systematically, but donors' levels deeper than 0.1 eV were 0.4 eV from measured ones on average, and anion vacancies' 0.6 eV, and localised holes were up to 0.8 eV too deep; formation energies were 0.5 eV off for Schottky and Frenkel pairs, nearly all in halides, and a like calculation of neutral oxygen vacancies was 0.8 eV off. All those tests but the oxygen vacancies' had VASP's energies for the supercells, and not our DFT code's. The cells weren't relaxed again in our DFT code, which would usually change the energies only slightly. A capture's relaxation and emission peak are more sensitive to that."}, "notes": ["Charges from +3 to −3 were calculated, in a supercell of 64 atoms whose images lie 9.7 Å apart. There, at one mean-value k-point, away from Γ, VASP relaxed 24 defect structures with PBEsol, and then, with r²SCAN, the best at each charge that the defect held. A relaxation stops, often at its first step in the second functional, once it is predicted to gain under 4 meV more in the first or 8 meV in the second, and that gain is counted. One that runs out of steps may have up to 50 meV left. The size correction (after Kumagai and Oba) uses a static permittivity of 8.1 to 9.4 by axis.", "N₂ is taken as no richer than at 1000 K and 1 bar, and all else is at 0 K.", "The remaining notes are on the crystal's structure and ground state.", "The gap in r²SCAN is typically 20 to 30% too narrow, by our tests."], "caution": "Some of these results are doubtful; see the notes after them.", "structure": {"cell": {"a": 11.437, "b": 3.125, "c": 5.41, "beta": 118.23}, "sites": [["Ga", "2a", 0, 0, 0], ["Al", "2a", 0.2479, 0, 0.5825], ["Al", "2a", 0.4992, 0, 0.4999], ["Al", "2a", 0.7503, 0, 0.0836], ["N", "2a", 0.1937, 0, 0.1936], ["N", "2a", 0.4357, 0, 0.7633], ["N", "2a", 0.6886, 0, 0.6899], ["N", "2a", 0.9389, 0, 0.2791]], "relaxed_in": "r²SCAN", "starting_structure": "an ordered model of a disordered alloy, made by putting other elements into a structure from the Materials Project or the Crystallography Open Database and relaxing it with the learned potential PET-OMat"}, "values": {"host_band_gap_eV": 4.89, "stable_charges": [3, 2, 1, 0, -1], "transition_levels": [{"charges": "+3/+2", "above_valence_band_eV": 0.26, "below_conduction_band_eV": 4.63}, {"charges": "+2/+1", "above_valence_band_eV": 0.72, "below_conduction_band_eV": 4.17}, {"charges": "+1/0", "above_valence_band_eV": null, "below_conduction_band_eV": null}, {"charges": "0/-1", "above_valence_band_eV": 2.6, "below_conduction_band_eV": 2.29, "kind": "hole localised at the defect"}], "formation_energy_with_fermi_level_at_valence_band_top_eV": {"+3": 2.69, "+2": 2.95, "+1": 3.67, "0": 5.76, "-1": 8.36, "-3": 18.58}, "formation_energy_with_fermi_level_in_mid_gap_eV": 5.76, "growth_for_these_energies": {"favours_the_defect": "most", "chemical_potentials_from_elements_at_0_K_eV": {"N": -1.03}, "in_equilibrium_with": ["N₂ gas at 1000 K and 1 bar"]}, "opposite_growth": {"chemical_potentials_from_elements_at_0_K_eV": {"N": -1.31}, "in_equilibrium_with": ["elemental Ga", "solid AlN from the Materials Project"], "adds_to_formation_energy_eV": 0.28}, "unpaired_electrons": {"+3": 0, "+2": 1, "+1": 2, "0": 1, "-1": 0}, "capture_of_a_carrier": {"charge_before": 0, "captures": "electron", "zero_phonon_line_eV": 2.29, "relaxation_energy_eV": 0.96, "mean_phonon_energy_meV": 96, "huang_rhys_factor": 10.0, "classical_barrier_to_nonradiative_capture_eV": 0.46, "emission_peak_if_radiative_eV": 1.33, "emission_width_at_300_K_eV": 0.73}}, "ground_state": {"method": "r²SCAN", "program": "our DFT code", "energy_above_hull_meV_per_atom": 5, "magnetic_order": "none"}, "notes_on_the_results": {"notes": ["Aligned by the mean electrostatic potential, HSE06's valence-band top lies 0.64 eV below r²SCAN's, and its conduction-band bottom 0.14 eV above r²SCAN's, whose gap is 4.12 eV with the supercell's settings. Unless it is said below, a deep level stays put while those edges move, so its depth changes by that edge's shift.", "The formation energies and levels are from single points in our DFT code with r²SCAN, at the same k-point, on the structures that VASP relaxed: the perfect cell's and the defect's at charges of +3, +2, +1, 0, −1, −2 and −3, and also as the trapped hole distorts it. The elements' energies are our DFT code's too, as the chemical potentials are. The structures, the spins, the orbitals that decide which states count and the relaxation that follows a capture are VASP's. So are r²SCAN's own gap and band edges above.", "The level (+1/0) isn't settled, since if the localised hole comes out too deep, it comes out too near the valence band. The crossing (+1/−1) doesn't depend on that, and lies 2.35 eV above the valence-band top. At the level (0/−1) the hole is localised on and around one N (one with 4 Al neighbours). Its energy is taken from the orbital that it empties, in the distorted cell with that orbital filled, since r²SCAN would spread it out, and moves with the valence-band top from r²SCAN to HSE06.", "At a charge of −1, it has 1 N at 1.50 Å, and one N atom has moved 0.8 Å away from it. At a charge of +1, with two unpaired electrons and 79% of the atoms' spin on two N, it has 1 N at 1.30 Å. At a charge of +2, with one unpaired electron and 80% of the atoms' spin on two N, it has 1 N at 1.19 Å, and one Al atom has moved 0.7 Å away from it. At a charge of +3, it has 1 N at 1.15 Å, and one Al atom has moved 0.9 Å away from it. At a charge of 0 the defect has the localised hole. 48% of its orbital is on one N, with 28% on another N nearby. The first N's 4 bonds to Al, of 1.75 to 2.06 Å, lengthen by between 0.02 and 0.24 Å.", "At a charge of −3 it or the atoms near it can rearrange, but the best such structure that was found misses being stable by 0.44 eV where it comes nearest: it has 4 Al at 1.96 to 2.00 Å, 2 Ga at 2.06 Å and 3 N at 2.28 to 2.32 Å.", "These energies put the crystal 5 meV per atom above its competing phases of other formulas, which is within the functional's error, so it is taken as level with them, which narrows the chemical potentials' range or fixes them. From its element at 0 K, whatever else that would form, it costs 1.03 eV less.", "At a charge of 0 the defect can capture an electron from the conduction-band bottom, which frees 2.29 eV. The atoms then move, by 1.4 amu^½ Å in mass-weighted distance, and give 0.96 eV to phonons, so the emission peaks at 1.33 eV. Of that relaxation, 0.25 eV is the correction for the cell's size, mostly for the ions' polarisation beyond it. The motion and its forces are only those within the cell. By the forces that set off that motion, the phonons' mean energy is 96 meV, and so the Huang–Rhys factor is 10.0. That makes the band 0.71 eV wide at half its height in the cold, and 0.73 eV at 300 K. The two states' parabolas cross 0.46 eV up, which is the classical barrier to capture without light. Any error in HSE06's gap passes into these energies. Stiff modes rule the phonons' mean energy, so the Huang–Rhys factor is a lower bound. In our tests in GaN, this method's emission peaks were 0.15 to 0.9 eV too low.", "That near the valence-band top, and at so high a charge, (+3/+2) may not lie in the gap at all, given the error of the correction for the cell's size.", "These numbers aren't settled, and are only for information. Counted from the valence-band top, the runs put the level (+1/0) at 2.09 eV.", "With the Fermi level at the valence-band top, the formation energy is 14.49 eV at a charge of −2. By these runs that charge is never stable, and in a larger cell the defect may not keep it.", "The size correction reaches 2.5 eV, so the energy at a charge of +3 and −3 is less sure. The level (+3/+2) lies inside r²SCAN's own valence band, and would leave the gap if it moved with that edge to HSE06's. The charge 0 is stable by only 0.26 eV, which is within this method's error, so it may not be stable at all. Each charge's spin was chosen in PBEsol, at a k-point that splits degenerate levels, so a higher one may be the true one. Only its likeliest places were calculated, so a lower one may have been missed. Only the nearest neighbours are listed, so longer bonds may be left out. HSE06 often makes so wide a gap too narrow, by a few tenths of an eV or, in the widest, by over 2 eV, so levels may lie further from one edge or both than is given, and one just inside the true gap may be missed. The edges' error also passes into the formation energies of charged states, and of those with a shallow or localised carrier.", "Another form of this crystal is 3 meV per atom lower, so this one may be unstable to a distortion that this supercell can't hold."]}, "run_times": {"this_property": ["Our DFT code, r²SCAN single point, 10 runs: from 4 s (8 atoms, 120 k-points) to 75 s (65 atoms, 1 k-point, spin-polarised) on 4 vCPUs (Intel Xeon), summing to 5.0 min.", "Our DFT code, HSE06 single point (8 atoms, 72 k-points): 10 s on 16 vCPUs (AMD EPYC).", "Our DFT code, r²SCAN single point with band energies, 2 runs (8 atoms, 243 k-points): 7 s (bands at 4 k-points) and 8 s (bands at 18 k-points) on 4 vCPUs.", "Our DFT code, r²SCAN DFPT Γ-point phonons, permittivity and Born charges with their ground state (8 atoms, 120 k-points, further k-points of its own for the field's response): 43 s on 4 vCPUs (Intel Xeon Platinum 8488C).", "pydefect, finite-size charge corrections, 34 runs: 1 to 6 s each on 4 vCPUs, summing to 74 s.", "Its runs, timed or not, include those on the perfect crystal, and any on an element, but not those behind its hull of competing phases."]}}